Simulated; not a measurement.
{"formula": "NiP2O6", "space_group": "C2/c", "property": "lattice thermal conductivity", "of": {"temperature_K": 600}, "method": {"name": "the phonons' Boltzmann equation with three-phonon, four-phonon and isotope scattering but none by spins, and wave-like tunnelling between branches, on forces from r²SCAN+U", "program": "The DFT code, phono3py 4.13 and FourPhonon 1.3, with our own scripts for the force constants", "known_error": "In our test of r²SCAN near 300 K on 44 crystals that are bonded in three dimensions, it lay typically 13% above single crystals' measured values and 50% above polycrystals', and one in ten was off by a factor of 2. None of those was a metal or a magnet, or held hydrogen."}, "notes": ["The crystal is taken as perfectly ordered, and any mixing of its elements on one kind of site, as in a solid solution, would usually lower the conductivity, and greatly if their masses differ widely.", "The conductivity is a mean over directions, for the perfect lattice as it is at 0 K, whether or not that survives to this temperature.", "The force constants were fitted to the forces in 40 randomly displaced supercells, with Born charges found by perturbation theory with PBEsol+U, on the crystal as relaxed in that, with a U of 6.2 eV on Ni.", "The forces are those of the antiferromagnetic state that was calculated, at 0 K. Heat that the spins carry is left out, and so is their scattering of phonons. That scattering would lower the lattice's part, above all where the spins are disordered. In our test at 300 K, MnF₂, MnO and MnTe, and NiO and Fe₂O₃ with a U, came out at 0.7 to 1.4 times their measured conductivities, but Cr₂O₃ at 3.4 times.", "The strongest bonds set the cubic forces' share, which says little of a loosely held atom.", "The carriers' medians are weighted by the heat that each mode carries, and that of the free path needn't be the product of the other two. These medians follow whichever modes still carry the heat, so more scattering can raise them.", "The carriers' speed along a direction is only its part that way, and the figures that name no direction are of the mean.", "Branches are counted from the lowest at each wavevector.", "The phonons' mesh has 350 wavevectors, and a listed mode's share of the heat is that of all its equivalent wavevectors together. The modes nearest Γ also stand for the longer waves that the mesh misses, so their shares, and those of the lowest frequencies, depend on the mesh. The four-phonon rates are sampled at random, so the lifetime and share of a mode that is scattered mostly that way can be far off.", "Tunnelling between branches is in the conductivity, and is left out of the shares of the heat and of the medians.", "An element's sites are numbered in the order in which the structure lists them.", "The heat capacity and the diffusivity too are the vibrations' alone.", "Wavevectors q are in the reciprocal axes of the conventional cell.", "The remaining notes are on the crystal's structure and ground state.", "A crystal with this formula and space group has been made, but this one began from another, predicted structure, and needn't have the same arrangement of atoms.", "In our tests on oxides of divalent Mn or Ni, the gap in r²SCAN with a U was mostly too narrow, by up to 1.8 eV.", "r²SCAN+U can choose the wrong magnetic order, or give one to a crystal that really has none."], "values": {"conductivity_W_per_m_K": 4.0, "conductivity_by_axis_W_per_m_K": {"a": 3.2, "b": 3.0, "c": 6.3}, "principal_conductivities_W_per_m_K": [2.8, 3.0, 6.3], "isotopically_pure_conductivity_W_per_m_K": 4.0, "conductivity_in_100_nm_grains_W_per_m_K": 3.5, "conductivity_by_axis_within_one_100_nm_grain_W_per_m_K": {"a": 2.7, "b": 2.4, "c": 5.7}, "frequency_below_which_heat_is_carried_in_100_nm_grains_cm-1": {"50%": 127, "90%": 722}, "percent_of_heat_by_the_lowest_three_branches_in_100_nm_grains": 48, "lattice_thermal_diffusivity_mm2_per_s": 1.3, "isochoric_heat_capacity_MJ_per_m3_K": 3.16, "heat_carriers": {"median_free_path_nm": 5.2, "median_speed_km_per_s": 3.6, "median_lifetime_ps": 1.9, "percent_of_heat_capacity_that_carries_half_the_heat": 1.8}, "heat_carriers_along_the_best_direction": {"median_speed_km_per_s": 3.1, "median_lifetime_ps": 0.89, "percent_of_heat_capacity_that_carries_half_the_heat": 3.2}, "heat_carriers_along_the_worst_direction": {"median_speed_km_per_s": 2.3, "median_lifetime_ps": 5.4, "percent_of_heat_capacity_that_carries_half_the_heat": 0.29}, "frequency_below_which_heat_is_carried_cm-1": {"50%": 94, "90%": 539}, "percent_of_heat_by_frequency_cm-1": {"0 to 100": 53, "100 to 200": 15, "200 to 300": 14, "300 to 400": 5, "400 to 500": 2, "500 to 600": 2, "600 to 700": 0, "700 to 800": 1, "800 to 900": 0, "900 to 1000": 4, "over 1000": 4}, "percent_of_heat_by_branch": {"1": 23, "2": 19, "3": 15, "4": 2, "5": 1, "6": 2, "7 to 54": 39}, "modes_that_carry_the_most_heat": [{"branch": 1, "at": "q = (1/5, 1/5, 0)", "equivalent_wavevectors": 4, "frequency_cm-1": 39, "speed_km_per_s": 3.6, "lifetime_ps": 23, "percent_of_heat": 3.0}, {"branch": 3, "at": "q = (1/5, 0, 0)", "equivalent_wavevectors": 2, "frequency_cm-1": 50, "speed_km_per_s": 6.7, "lifetime_ps": 12, "percent_of_heat": 3.0}, {"branch": 3, "at": "q = (0, 1/5, 0)", "equivalent_wavevectors": 2, "frequency_cm-1": 49, "speed_km_per_s": 6.2, "lifetime_ps": 12, "percent_of_heat": 2.7}, {"branch": 2, "at": "q = (1/5, 1/5, 0)", "equivalent_wavevectors": 4, "frequency_cm-1": 42, "speed_km_per_s": 3.9, "lifetime_ps": 16, "percent_of_heat": 2.4}, {"branch": 1, "at": "q = (0, 0, 1/7)", "equivalent_wavevectors": 2, "frequency_cm-1": 39, "speed_km_per_s": 3.9, "lifetime_ps": 20, "percent_of_heat": 2.3}, {"branch": 2, "at": "q = (0, 0, 1/7)", "equivalent_wavevectors": 2, "frequency_cm-1": 40, "speed_km_per_s": 4.0, "lifetime_ps": 16, "percent_of_heat": 1.9}, {"branch": 1, "at": "q = (1/5, 0, 0)", "equivalent_wavevectors": 2, "frequency_cm-1": 27, "speed_km_per_s": 3.8, "lifetime_ps": 24, "percent_of_heat": 1.8}, {"branch": 1, "at": "q = (0, 1/5, 0)", "equivalent_wavevectors": 2, "frequency_cm-1": 28, "speed_km_per_s": 3.6, "lifetime_ps": 20, "percent_of_heat": 1.5}], "heat_capacity_weighted_anharmonic_linewidth_percent_of_frequency": 3.2, "cubic_forces_at_classical_thermal_displacements_percent_of_harmonic": 17, "four_phonon_percent_of_heat_carrying_phonons_scattering": 22, "tunnelling_percent_of_conductivity": 14}, "structure": {"cell": {"a": 9.63, "b": 8.739, "c": 4.994, "beta": 108.16}, "sites": [["Ni", "4e", 0, 0.1038, 0.25], ["P", "8f", 0.2114, 0.4086, 0.239], ["O", "8f", 0.1246, 0.0752, 0.6619], ["O", "8f", 0.1476, 0.2533, 0.1919], ["O", "8f", 0.1466, 0.495, 0.4566]], "relaxed_in": "r²SCAN+U (U = 2.4 eV on Ni)", "starting_structure": "a calculated one from the Alexandria database"}, "ground_state": {"method": "r²SCAN+U", "program": "dft", "energy_above_hull_meV_per_atom": 0, "magnetic_order": "antiferromagnetic"}, "notes_on_the_results": {"notes": ["The direction of the lowest principal value lies 2° from the normal to b and c.", "The conductivity would be 30% higher without four-phonon scattering, and 1% lower in the relaxation-time approximation.", "Our own correction for the longest sound waves, which phono3py's mesh samples poorly, gives 11% of the conductivity.", "The grains' walls are taken to scatter every phonon. The conductivity in grains includes 0.58 W/(m K) of tunnelling, which was calculated again with the walls' scattering added to the modes' widths. The values by axis within one grain include tunnelling.", "Tunnelling isn't calculated again for the mean values without four-phonon scattering and with one isotope of each element, but is held at 0.58 W/(m K).", "By the fitted force constants, the lowest optical mode at Γ is 110 cm⁻¹, with 80% of its kinetic energy on O (70% on O3) and 19% on P; and the lowest mode of the waves that double the cell, at the zone-boundary point q = (1, 0, 0), is 64 cm⁻¹, with 68% of its kinetic energy on O (37% on O2 and 25% on O3) and 31% on P. A mode can be low because its atoms are heavy, so these shares needn't show which atom is held most loosely.", "A separate calculation of its harmonic spectrum, by frozen waves, found no imaginary mode at its own wavevectors."]}, "run_times": {"this_property": ["Drawing of randomly displaced supercells: 4 s on 4 vCPUs (Intel Xeon).", "r²SCAN+U single point, 44 runs (spin-polarised): from 24 s (108 atoms, 3 k-points) to 3.6 min (180 atoms, 2×2×2 k-mesh) on 16 vCPUs, summing to 42 min.", "PBEsol+U single point (36 atoms, 24 k-points, spin-polarised): 18 s on 4 vCPUs (AMD EPYC).", "PBEsol+U single point (36 atoms, 108 k-points, spin-polarised): 19 s on 16 vCPUs (AMD EPYC).", "PBEsol+U relaxation (36 atoms, 24 k-points, spin-polarised, 8 steps): 16 s on 16 vCPUs (AMD EPYC).", "PBEsol+U single point with band energies, 2 runs (36 atoms, 108 k-points, spin-polarised): 21 s (bands at 16 k-points) and 38 s (bands at 68 k-points) on 16 vCPUs (AMD EPYC).", "PBEsol+U DFPT permittivity and Born charges with their ground state (36 atoms, 24 k-points, further k-points of its own for the field's response, spin-polarised): 59 s on 16 vCPUs (AMD EPYC).", "phono3py and FourPhonon, phonon Boltzmann transport with three-phonon scattering and randomly sampled four-phonon processes, after a fit of force constants to given forces (18 atoms, 350 three-phonon q-points): 4.9 min on 16 vCPUs (AMD EPYC).", "Together these used 13 vCPU-hours."]}}